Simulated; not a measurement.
{"material": "amorphous SiO₂/largely crystalline HfO₂ with an oxide layer of 75% W and 25% Pb", "family": "dipole layers between amorphous silica and largely crystalline hafnia", "design": {"dopant": "Pb", "codopant": "W", "share": 75}, "added_cations_1e14_per_cm2": {"Pb": 1.81, "W": 5.44}, "method": "Learned potentials made this structure. NEP89 quenched the two films, and PET-MAD relaxed them, and then, with every mass set to 25 u, melted the middle of the stack at 5000 K, held it at 3200 K for 4.5 ps, cooled it to 1400 K in 9 ps and then to 100 K, and relaxed it. r²SCAN at 500 eV (PAW, Γ point, dipole correction) then relaxed it for up to 12 steps, towards 0.12 eV/Å. Atoms tagged 0 stayed where the potentials put them, and those tagged 2 moved as one body. The undoped stacks' and crystalline oxides' values were calculated beforehand in the DFT code, with the same PAW files. A threshold shift is the vacuum step of a blank, which is the same stack with a layer of HfO₂, less this stack's.", "check_against_measurements": "This method missed its check: for six elements, differences between mean shifts were 0.32 V off, where 0.25 was allowed and predicting no change gives 0.44. That supports a large change's direction, and not its size. The other quantities are unchecked. No measured shift was compared for Pb. No measured shift was compared for W.", "limits": "There is no silicon channel, gate metal or fixed charge, and the layer was put at the interface by hand. The potentials have no explicit long-range electrostatics. PET-MAD's energies favour large dipoles more than r²SCAN's do, so it probably exaggerates differences between layers. The slab's free faces can set its gap. The melt's height is fixed by an assumed volume for each oxide, which the added thickness mostly repeats.", "note": "This is one small glass. Its step scatters from glass to glass by 0.6 to 1.2 V, depending on the layer, so only the mean of many is a prediction. A state's shares are as the DFT code divides it among the atoms, and another division would give other shares.", "zero_of_the_shifts": "The blank only adds HfO₂ to HfO₂, which should shift nothing, yet its vacuum step lies 0.26 ± 0.05 V from that of the stack with no layer, for an unknown cause. So the zero of these shifts is unsure by about that much, and those from the blank were mostly more negative than the measured ones.", "threshold_shift_of_all_cells_V": {"mean": -0.523, "standard_error": 0.065, "cells": 128, "mean_from_the_stack_with_no_layer": -0.258}, "r2SCAN": {"vacuum_step_hafnia_less_silica_eV": -1.192, "slab_gap_eV": 3.262, "highest_filled_state_shares": {"O": 0.95, "Si": 0.0, "Hf": 0.04, "Pb": 0.0, "W": 0.01}, "lowest_empty_state_shares": {"O": 0.4, "Si": 0.01, "Hf": 0.04, "Pb": 0.0, "W": 0.55}, "threshold_shift_V": -0.104, "largest_force_left_eV_per_angstrom": 1.369, "dopants": {"Pb": {"effective_coordination_number": 4.68, "oxygen_bond_angstrom": 2.462, "share_of_its_oxygens_on_Si": 0.0, "share_of_its_oxygens_on_Hf": 0.55}, "W": {"effective_coordination_number": 4.38, "oxygen_bond_angstrom": 1.828, "share_of_its_oxygens_on_Si": 0.21, "share_of_its_oxygens_on_Hf": 0.52}}, "Si_O_Si_bridges": 44, "oxygens_on_one_Si": 8, "O_O_bonds": 0}, "structure_from_the_learned_potentials": {"cell_angstrom": [10.5, 10.5, 30.0], "elements": "O O Si O O O O Si O O O Si O O O Si O Si Si O O O O O O O Si O Si Si O O O Si O O Si O Si O Si O O O O Si O O Si O Si O O O O Si O O Si O O Si Si O O Si Si O Si Si O O O O Hf O O O O O O O O O Hf Hf O Hf Hf O O Hf O Hf O O O Hf O Hf Hf O O O O O O Hf Hf O O O Hf Hf O O Hf O Hf O O Hf O O O Hf O O O O Hf Hf O Hf O O O Hf O O O O Hf Hf Pb O O O O W O O O O Pb O W O O W O O W O O O W O O O W O", "tags": "1000100110000110010010110010011010101111100110011111001110000100111100112212111222122212111221121121212122212211121212112222122111122211211121211111111111111111111111111111", "positions_angstrom": [[6.414, 9.138, 9.714], [10.329, 9.98, 5.298], [3.38, 1.358, 6.001], [6.757, 5.049, 8.195], [0.72, 9.245, 9.786], [6.169, 8.656, 5.497], [4.841, 9.188, 7.68], [3.65, 9.634, 11.78], [5.802, 4.723, 13.072], [3.032, 5.545, 5.072], [8.821, 7.913, 5.374], [7.364, 7.682, 6.041], [7.902, 3.769, 6.226], [8.402, 7.535, 10.05], [9.359, 4.603, 10.424], [0.332, 0.782, 6.116], [10.494, 8.426, 7.406], [4.164, 2.094, 8.968], [10.331, 9.633, 8.495], [9.469, 2.91, 8.222], [10.387, 2.317, 10.641], [4.723, 3.605, 8.822], [4.958, 5.49, 10.573], [5.281, 0.94, 9.278], [10.488, 4.592, 6.518], [1.016, 7.548, 5.107], [10.184, 3.528, 9.56], [3.54, 8.05, 5.735], [9.413, 3.357, 6.661], [4.494, 5.014, 12.105], [10.231, 7.894, 11.894], [0.295, 0.471, 7.719], [2.984, 2.064, 10.071], [10.304, 8.426, 5.776], [4.489, 8.769, 12.814], [1.853, 0.997, 5.68], [0.631, 9.167, 11.399], [7.786, 8.567, 12.5], [3.126, 2.12, 11.681], [3.335, 1.64, 20.39], [0.201, 1.629, 12.084], [9.912, 2.078, 5.794], [6.963, 6.157, 5.737], [6.918, 3.967, 10.511], [0.925, 4.435, 8.986], [3.625, 4.202, 5.839], [1.872, 6.428, 7.238], [2.105, 9.053, 12.087], [7.74, 8.58, 9.025], [3.885, 9.405, 10.19], [5.834, 4.585, 9.492], [10.445, 0.032, 11.904], [3.558, 1.579, 7.608], [3.666, 2.724, 5.149], [8.093, 3.571, 12.717], [5.067, 9.821, 9.164], [3.829, 0.717, 12.124], [4.324, 0.111, 5.534], [2.386, 6.914, 5.754], [5.187, 4.408, 6.206], [7.48, 7.823, 7.64], [8.676, 7.474, 11.625], [4.714, 9.126, 6.078], [2.556, 3.998, 7.062], [10.086, 1.492, 16.105], [9.138, 1.626, 14.831], [8.12, 4.544, 11.448], [1.714, 2.031, 12.436], [6.7, 4.818, 6.583], [1.29, 4.928, 7.474], [8.146, 6.044, 12.102], [8.772, 9.816, 8.87], [6.476, 5.739, 24.863], [1.226, 8.493, 23.103], [2.822, 3.002, 18.925], [1.217, 5.766, 22.911], [8.036, 6.643, 20.016], [9.629, 1.099, 18.886], [8.05, 2.779, 15.1], [4.729, 8.495, 23.091], [4.728, 0.52, 22.906], [6.476, 0.489, 24.859], [9.98, 4.831, 21.196], [2.973, 5.741, 24.857], [9.978, 9.613, 23.4], [8.224, 1.776, 24.496], [2.971, 4.381, 21.228], [8.224, 7.025, 24.493], [2.342, 8.375, 19.649], [7.622, 10.123, 18.985], [1.425, 10.219, 19.147], [4.726, 1.778, 24.49], [4.724, 3.244, 23.1], [4.714, 0.252, 20.789], [6.152, 1.459, 20.142], [9.975, 8.178, 24.928], [2.932, 6.859, 20.868], [8.221, 0.765, 20.61], [6.473, 8.18, 24.915], [1.356, 5.59, 20.602], [4.725, 7.03, 24.484], [8.98, 8.149, 15.027], [6.473, 2.93, 24.924], [3.16, 7.634, 17.948], [1.221, 3.241, 23.1], [9.972, 5.736, 24.863], [8.231, 8.49, 23.102], [6.866, 8.244, 19.706], [9.971, 4.36, 23.393], [9.972, 2.928, 24.92], [4.789, 9.773, 18.976], [4.78, 4.306, 19.11], [4.644, 5.562, 20.792], [2.972, 4.361, 23.393], [0.737, 7.294, 19.72], [2.979, 8.18, 24.914], [2.619, 5.871, 16.884], [9.979, 0.488, 24.872], [6.136, 0.828, 18.153], [3.592, 6.093, 12.854], [2.973, 2.929, 24.92], [2.978, 9.612, 23.389], [8.231, 0.514, 22.915], [4.726, 5.765, 22.907], [9.974, 10.4, 21.23], [1.224, 1.776, 24.492], [2.98, 0.488, 24.857], [6.534, 4.671, 21.184], [8.365, 2.824, 20.573], [6.51, 7.927, 17.75], [4.793, 8.552, 16.869], [6.475, 4.361, 23.394], [8.222, 3.237, 23.1], [1.222, 7.027, 24.492], [5.294, 7.291, 20.244], [6.596, 9.686, 21.282], [8.223, 5.764, 22.911], [1.304, 0.867, 20.806], [0.16, 9.553, 17.002], [2.869, 9.72, 21.24], [1.221, 0.518, 22.911], [5.491, 10.464, 16.484], [6.482, 9.613, 23.389], [3.394, 7.684, 14.133], [8.471, 6.529, 17.316], [3.396, 9.264, 15.444], [6.022, 1.793, 13.32], [0.562, 4.693, 13.142], [2.025, 5.004, 18.723], [0.335, 0.634, 17.663], [6.26, 8.424, 15.051], [9.918, 1.912, 13.462], [5.575, 3.37, 15.469], [4.439, 2.066, 17.846], [3.654, 1.103, 15.641], [9.206, 5.568, 15.097], [0.405, 5.452, 14.672], [1.176, 4.54, 16.016], [3.705, 4.278, 16.839], [6.62, 3.255, 13.938], [4.164, 6.802, 15.756], [6.887, 2.672, 17.687], [8.305, 4.667, 20.388], [3.847, 3.505, 12.042], [8.627, 4.555, 18.68], [1.11, 2.625, 19.974], [7.719, 9.021, 14.292], [1.579, 6.905, 14.965], [6.489, 5.309, 17.135], [1.89, 1.692, 17.468], [5.536, 3.864, 17.394], [8.208, 0.255, 14.628]]}, "structure_after_r2SCAN": {"cell_angstrom": [10.5, 10.5, 30.0], "elements": "O O Si O O O O Si O O O Si O O O Si O Si Si O O O O O O O Si O Si Si O O O Si O O Si O Si O Si O O O O Si O O Si O Si O O O O Si O O Si O O Si Si O O Si Si O Si Si O O O O Hf O O O O O O O O O Hf Hf O Hf Hf O O Hf O Hf O O O Hf O Hf Hf O O O O O O Hf Hf O O O Hf Hf O O Hf O Hf O O Hf O O O Hf O O O O Hf Hf O Hf O O O Hf O O O O Hf Hf Pb O O O O W O O O O Pb O W O O W O O W O O O W O O O W O", "tags": "1000100110000110010010110010011010101111100110011111001110000100111100112212111222122212111221121121212122212211121212112222122111122211211121211111111111111111111111111111", "positions_angstrom": [[6.404, 9.184, 9.704], [10.329, 9.98, 5.298], [3.38, 1.358, 6.001], [6.757, 5.049, 8.195], [0.724, 9.187, 9.749], [6.169, 8.656, 5.497], [4.841, 9.188, 7.68], [3.616, 9.665, 11.734], [5.923, 4.596, 13.102], [3.032, 5.545, 5.072], [8.821, 7.913, 5.374], [7.364, 7.682, 6.041], [7.902, 3.769, 6.226], [8.299, 7.614, 10.145], [9.378, 4.696, 10.322], [0.332, 0.782, 6.116], [10.494, 8.426, 7.406], [4.164, 2.097, 8.959], [10.331, 9.633, 8.495], [9.469, 2.91, 8.222], [10.382, 2.395, 10.661], [4.723, 3.605, 8.822], [5.073, 5.434, 10.605], [5.284, 0.953, 9.268], [10.488, 4.592, 6.518], [1.016, 7.548, 5.107], [10.195, 3.553, 9.539], [3.54, 8.05, 5.735], [9.413, 3.357, 6.661], [4.636, 4.904, 12.108], [10.176, 7.927, 11.873], [0.295, 0.471, 7.719], [2.981, 2.05, 10.048], [10.304, 8.426, 5.776], [4.45, 8.791, 12.787], [1.853, 0.997, 5.68], [0.591, 9.183, 11.36], [7.791, 8.475, 12.79], [3.154, 2.087, 11.649], [3.741, 1.036, 20.188], [0.216, 1.611, 12.052], [9.912, 2.078, 5.794], [6.963, 6.157, 5.737], [6.977, 3.875, 10.469], [0.961, 4.414, 8.974], [3.625, 4.202, 5.839], [1.872, 6.428, 7.238], [2.072, 9.186, 12.009], [7.719, 8.604, 9.024], [3.883, 9.409, 10.163], [5.883, 4.535, 9.483], [10.359, 0.054, 11.752], [3.558, 1.579, 7.608], [3.666, 2.724, 5.149], [8.307, 3.525, 12.597], [5.06, 9.838, 9.148], [3.913, 0.725, 12.105], [4.324, 0.111, 5.534], [2.386, 6.914, 5.754], [5.187, 4.408, 6.206], [7.48, 7.823, 7.64], [8.61, 7.501, 11.713], [4.714, 9.126, 6.078], [2.556, 3.998, 7.062], [10.153, 1.136, 16.099], [9.227, 1.405, 14.798], [8.174, 4.548, 11.366], [1.746, 1.952, 12.377], [6.7, 4.818, 6.583], [1.29, 4.928, 7.474], [8.113, 6.018, 12.057], [8.768, 9.822, 8.846], [6.89, 5.136, 24.667], [1.64, 7.89, 22.906], [3.159, 2.376, 18.74], [1.631, 5.162, 22.715], [8.443, 5.998, 19.805], [9.989, 0.424, 18.766], [8.263, 2.702, 14.989], [5.144, 7.892, 22.894], [5.142, -0.084, 22.709], [6.89, -0.114, 24.662], [10.368, 4.19, 20.987], [3.387, 5.137, 24.66], [10.392, 9.01, 23.204], [8.638, 1.172, 24.299], [3.368, 3.786, 21.055], [8.639, 6.421, 24.296], [2.693, 7.79, 19.515], [8.008, 9.467, 18.776], [1.813, 9.625, 18.895], [5.14, 1.174, 24.293], [5.138, 2.64, 22.904], [5.128, -0.336, 20.564], [6.576, 0.835, 19.891], [10.39, 7.574, 24.731], [3.335, 6.272, 20.714], [8.631, 0.119, 20.419], [6.888, 7.577, 24.718], [1.728, 5.022, 20.499], [5.139, 6.426, 24.288], [8.613, 8.086, 15.485], [6.887, 2.327, 24.728], [3.65, 6.961, 17.974], [1.636, 2.637, 22.903], [10.387, 5.132, 24.667], [8.646, 7.886, 22.906], [7.302, 7.595, 19.528], [10.385, 3.756, 23.196], [10.386, 2.325, 24.724], [5.175, 9.247, 18.666], [5.11, 3.691, 18.906], [5.032, 4.966, 20.601], [3.386, 3.758, 23.196], [1.103, 6.694, 19.562], [3.393, 7.576, 24.717], [3.027, 5.264, 16.969], [10.393, -0.116, 24.675], [6.578, 0.188, 17.91], [3.723, 5.989, 12.815], [3.387, 2.326, 24.723], [3.393, 9.009, 23.192], [8.645, -0.089, 22.718], [5.141, 5.161, 22.711], [10.385, 9.723, 21.041], [1.638, 1.173, 24.295], [3.394, -0.115, 24.66], [6.914, 4.049, 20.986], [8.754, 2.168, 20.424], [6.835, 7.27, 17.596], [5.105, 7.95, 16.736], [6.89, 3.758, 23.198], [8.636, 2.633, 22.904], [1.636, 6.423, 24.295], [5.719, 6.7, 20.098], [6.987, 9.079, 21.073], [8.637, 5.161, 22.714], [1.693, 0.22, 20.594], [0.545, 9.157, 16.631], [3.285, 9.129, 21.038], [1.635, -0.086, 22.714], [6.281, 9.784, 16.093], [6.896, 9.009, 23.193], [3.512, 7.539, 14.045], [8.683, 5.888, 17.019], [3.617, 8.889, 15.645], [6.332, 1.717, 12.955], [0.795, 4.577, 12.919], [2.304, 4.316, 18.668], [0.652, 0.15, 17.441], [6.024, 7.78, 14.819], [10.059, 1.799, 13.494], [5.722, 2.779, 15.28], [4.818, 1.347, 17.596], [3.993, 0.629, 15.49], [9.417, 5.789, 14.569], [0.628, 5.688, 14.222], [1.381, 5.101, 15.808], [3.877, 3.517, 16.75], [6.849, 3.097, 13.772], [4.103, 6.34, 15.628], [7.213, 2.092, 17.445], [8.68, 3.996, 20.191], [3.942, 3.43, 12.029], [8.911, 3.877, 18.483], [1.475, 1.95, 19.732], [7.449, 8.89, 14.556], [1.489, 7.262, 13.875], [6.644, 4.726, 16.837], [2.205, 1.184, 17.208], [5.808, 3.221, 17.17], [8.242, 0.146, 14.513]]}, "run_times": ["melt and quench of 2 cells with the learned potential PET-MAD, 64 runs (172 atoms): 2,232 to 5,396 s each on 4 vCPUs (AMD EPYC, Intel Xeon).", "r²SCAN relaxation, 128 runs (172 atoms): 120 to 1,000 s each on 16 vCPUs (AMD EPYC, Intel Xeon).", "HSE06 single point, 4 runs (172 atoms): 479 to 562 s each on 16 vCPUs (AMD EPYC)."]}